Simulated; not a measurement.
{"formula": "Y2RuGa", "space_group": "P4/mmm", "property": "Bader charges", "method": {"name": "r²SCAN, with Bader's analysis of the density", "program": "our DFT code", "known_error": "In our tests on over 100 crystals, our DFT code's and VASP's mean charges of an element differed by 0.01 e in the median, and by about 0.3 e at most, in perchlorates, where our DFT code's match a calculation with all the electrons."}, "notes": ["A Bader charge is not an oxidation state: in a salt it's usually smaller, and in an alloy it also counts how the atoms share the space.", "Our own script averages the atoms' charges, and gives any maximum of the density on a bond between two like atoms of a non-metal or metalloid to those atoms.", "Electrons between the atoms, as in an electride, count as an atom's unless the density has a maximum there."], "caution": "The crystal's structure or ground state is in some doubt; see the notes after the results.", "structure": {"cell": {"a": 3.489, "c": 6.99}, "sites": [["Y", "2g", 0, 0, 0.2334], ["Ru", "1c", 0.5, 0.5, 0], ["Ga", "1d", 0.5, 0.5, 0.5]], "relaxed_in": "r²SCAN", "starting_structure": "a calculated one, made by putting other elements into a structure from the Materials Project or the Crystallography Open Database and relaxing it with the learned potential PET-OMat"}, "values": {"mean_charges_e": {"Y": 1.52, "Ru": -1.8, "Ga": -1.25}, "mean_basin_volumes_Å3": {"Y": 15.6, "Ru": 27.1, "Ga": 26.9}}, "ground_state": {"method": "r²SCAN", "program": "our DFT code", "energy_above_hull_meV_per_atom": 41, "magnetic_order": "none"}, "notes_on_the_results": {"notes": ["The remaining notes are on the crystal's structure and ground state.", "Learned potentials relaxed some other structures of this formula and put them higher, and DFT didn't calculate them, so one may still be lower."]}, "run_times": {"this_property": ["Our DFT code, r²SCAN single point with Bader charges (4 atoms, 2,560 k-points): 21 s on 4 vCPUs (AMD EPYC)."]}}